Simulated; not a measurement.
{"formula": "TaCoNi2", "space_group": "Pmmn", "property": "relaxed structure and formation energy", "method": {"name": "r²SCAN", "program": "dft", "known_error": "On magnetic metals in our tests, it missed measured formation enthalpies by 0.08 eV per atom and volumes by 2% on average. Its competing phases and elements may have used any of our builds. Put on one zero, their energies agreed within 0.13 meV per atom in nine of ten, but about one magnetic run in fifty ended in another state."}, "notes": ["A learned potential took the relaxation's first steps, and DFT finished it. No distortion of lower symmetry was looked for, except any that an order of spins or orbitals brings, so the crystal may be unstable against one.", "The values with spin–orbit coupling rest on a further run, with no atom moved and the spins started along c. All the others leave it out.", "The hull is built from a list of measured and predicted phases of these elements, in the same method. Most of those were relaxed by a learned potential and then loosely by DFT, which in a few left the potential's cell as it was.", "In our tests the cohesive energies of 22 transition metals missed by 0.4 eV per atom on average, and a compound carries its elements' errors in proportion.", "The states at the Fermi level are averaged over about 0.1 eV.", "The formation energy is relative to bcc Ta, ferromagnetic fcc Co (lower in r²SCAN than its usual form) and ferromagnetic fcc Ni.", "r²SCAN puts the magnetic metals Cr, Fe and Co too low in energy beside many of their compounds, so one that has been made can seem unstable, most of all where that element is among its competing phases. In our tests, the formation energies of CoSb, Co₂P, Zr₂Co, HfCo₂, FeGe, FeSi and Cr₃Si lay about 0.1 to 0.2 eV per atom above measured ones, but those of Pt's alloys with Cr or Fe (CrPt₃, FePt, FePt₃ and Fe₃Pt) lay about as far below.", "r²SCAN can give a metal moments that are too large, or that the real one lacks, and can choose the wrong order."], "values": {"formation_energy_eV_per_atom": -0.264, "energy_above_hull_meV_per_atom": 4, "cohesive_energy_eV_per_atom": 5.76, "band_gap_eV": 0.0, "states_at_fermi_level_per_eV_per_atom": 0.39, "unenhanced_sommerfeld_coefficient_mJ_per_K2_per_mol_of_atoms": 0.93, "density_g_per_cm3": 12.29, "volume_Å3_per_atom": 12.06, "magnetic_order": "antiferromagnetic", "kind_of_order_is_decided_in_this_method": true, "net_moment_μB_per_formula_unit": 0.0, "formation_energy_with_spin_orbit_eV_per_atom": -0.268, "band_gap_with_spin_orbit_eV": 0.0, "states_at_fermi_level_with_spin_orbit_per_eV_per_atom": 0.4, "dimensions_of_bonding": 3, "is_polar": false, "nearest_neighbours_Å": {"Co–Ni": 2.49, "Ta–Co": 2.55}, "neighbours": {"Ta": "4 Co (2 at 2.55 and 2 at 2.59 Å) and 8 Ni (2 at 2.57, 4 at 2.60 and 2 at 2.63 Å) [anticuboctahedron]", "Co": "8 Ni (2 at 2.49, 4 at 2.53 and 2 at 2.74 Å) and 4 Ta (2 at 2.55 and 2 at 2.59 Å) [anticuboctahedron]", "Ni": "4 Co (1 at 2.49, 2 at 2.53 and 1 at 2.74 Å), 4 Ni (1 at 2.51, 2 at 2.53 and 1 at 2.58 Å) and 4 Ta (1 at 2.57, 2 at 2.60 and 1 at 2.63 Å) [anticuboctahedron]"}, "shortest_distances_of_other_pairs_Å": {"Ta–Ta": 3.56, "Co–Co": 3.71}, "lowest_mixture_of_other_formulas": [{"formula": "TaNi3", "space_group": "I4/mmm", "share_of_atoms": 0.5, "formation_energy_eV_per_atom": -0.341, "structure_is_from": "the Materials Project"}, {"formula": "TaCo2Ni", "space_group": "Cmcm", "share_of_atoms": 0.5, "formation_energy_eV_per_atom": -0.194, "structure_is_from": "our own calculations"}], "energy_above_that_mixture_meV_per_atom": 4}, "structure": {"origin_choice": 2, "cell": {"a": 4.171, "b": 5.089, "c": 4.547}, "sites": [["Ta", "2a", 0.25, 0.25, 0.1495], ["Co", "2b", 0.25, 0.75, 0.1881], ["Ni", "4e", 0.25, 0.003, 0.6569]], "relaxed_in": "r²SCAN", "before_relaxation": {"source": "a calculated one from the Alexandria database", "space_group": "Pmmn", "origin_choice": 2, "cell": {"a": 4.159, "b": 5.108, "c": 4.614}, "sites": [["Ta", "2a", 0.25, 0.25, 0.1462], ["Co", "2b", 0.25, 0.75, 0.185], ["Ni", "4e", 0.25, 0.002, 0.6558]]}}, "notes_on_the_results": {"notes": ["Another structure of this formula, one from the Materials Project in space group Amm2, lies 9 meV per atom above the crystal."]}, "run_times": {"relaxation_and_ground_state": ["The learned potential PET-OMat, first guess at the structure, which DFT may not use (8 atoms): 13 s on 4 vCPUs (AMD EPYC).", "r²SCAN single point, 7 runs (8 atoms): from 10 s (96 k-points, spin-polarised) to 26 s (336 k-points, spin-polarised, light settings) on 4 vCPUs (Intel Xeon), summing to 2.3 min.", "r²SCAN single point, 10 runs (spin-polarised): from 6 s (16 atoms, 168 k-points, light settings) to 23 s (16 atoms, 448 k-points) on 16 vCPUs, summing to 2.4 min.", "r²SCAN relaxation, 3 runs (spin-polarised): from 14 s (16 atoms, 210 k-points, 5 steps) to 30 s (16 atoms, 200 k-points, 5 steps) on 16 vCPUs, summing to 61 s.", "r²SCAN single point with band energies (16 atoms, 448 k-points, bands at 210 k-points, spin-polarised): 29 s on 16 vCPUs (AMD EPYC).", "r²SCAN single point with density of states (16 atoms, 108 k-points, 864-point k-mesh for the density of states, spin-polarised): 29 s on 16 vCPUs (AMD EPYC).", "r²SCAN+SOC single point with density of states (16 atoms, 108 k-points, 864-point k-mesh for the density of states): 57 s on 16 vCPUs (AMD EPYC).", "Together these used 95 vCPU-minutes."]}}